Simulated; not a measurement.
{"defect": "interstitial H", "place": "3.9 Å into the Ge from interface 1, the upper (001) face of Ge under Al₂O₃", "stack": "Al₂O₃ on Ge(001)", "series": ["interstitial H in a stack of Al₂O₃ on Ge(001), by its depth at interface 1, the upper (001) face of Ge under Al₂O₃"], "model": "The clean cell has 242 atoms and is 11.4 × 11.4 Å in the plane. It repeats 17 Å of Ge and 13 Å of amorphous Al₂O₃, with no vacuum. The cell is a periodic stack of 17 Å of Ge(001), at its own r²SCAN lattice in the plane, and 13 Å of amorphous Al₂O₃, of about 3.1 g/cm³. The channel's two faces have 25 Ge–O and 4 Ge–H bonds, and 2 Ge–Ge between their own atoms. The film has just enough oxygen to close every shell. The learned potentials NEP89 and PET-MAD melted the film and cooled it over about 140 ps, with restraints that kept the faces' chosen bonds, the layers and a small dipole, and kept it from crystallising. It was chosen from several such quenches for a clean gap and a weak field in the channel, in r²SCAN. r²SCAN made and undid 12 defects in it, to let it settle, and relaxed its atoms and its period. A real interface has many local structures, and this is only one model. ", "method": "Plane-wave PAW DFT in our DFT code, with waves that fade out about a cutoff of 510 eV and end at 561, the one k-point (¼, ¼, ¼) and 0.01 eV of Gaussian smearing. The meta-GGA r²SCAN and the screened hybrid HSE06 each relaxed all the atoms, at a fixed lattice. The learned potential PET-MAD, which knows no charge, relaxed 60 starts near this site and proposed 22 forms. Rough neutral single points, and then the relaxed states' orbitals, suggested which charges could be stable with the Fermi level between about -0.3 and 1.1 eV on HSE06's scale below. No charge past ±4 was tried, nor past ±2 in a cell that differs from the clean one only by an O atom or an added H. r²SCAN relaxed the likeliest forms, and some that were built by rule, with the charge +1, 0 or −1. In each charge that it held, it also relaxed any new form among the lowest two that another learned potential found from those forms and 32 or more distortions. That search had two rounds, whose starts and forms are counted together, repeats included. The second had more and other distortions, and handed up to twice as many forms to r²SCAN. HSE06 relaxed the lowest of them and further starts, with the charge +1, 0 or −1. Each charge's lowest state was then solved again, in every functional, with a free spin and a search for lower electronic states. A charge counts only if it stays at the defect. Its periodic images are removed by this study's own solution of Komsa and Pasquarello's model, with a Gaussian charge and a fitted dipole between layers of calculated permittivity, lined up at the far atoms. As a check, HSE06 relaxed each state again in a cell of twice the area, without that search. A layer's band edges are calculated apart, in the same functional on a k-mesh, and lined up by the potential at its inner atoms. They are the bulk material's, and lack a thin layer's confinement, though a monolayer's are those of the lone sheet. A crystal's have r²SCAN's shift from spin–orbit coupling, which nothing else has, and a glass's lie in the tails of its bands. No energy has vibrations or temperature.", "known_errors": "Against 10 measured levels of dangling bonds at Si and SiC under SiO₂, HSE06 was 0.58 eV off on average (28% of the gap). That failed our check, as it did no better between like cases than predicting no change. On Si its +1/0 levels were on average 0.31 eV too low (28%), and its 0/−1 levels 0.13 eV too high (12%). On SiC those of a C adatom over a second-layer C, which may not be the measured centre, were 2.01 eV too high (62%). Against 46 measured levels of main-group defects in bulk crystals, placed in the middle of such stacks' channels, HSE06 gave a value for 43, and was 0.13 eV off on average (7% of the gap). That missed our marks, but beat predicting no change between like cases. Against 24 measured levels of transition metals placed likewise, HSE06 was 0.18 eV off on average (13% of the gap). That passed our check. Against 9 measured levels in insulators, which are less surely assigned, HSE06 gave a value for 7, and was 0.54 eV off on average (8% of the insulator's calculated gap), mostly too low. That missed our marks, but beat predicting no change between like cases. Against 36 measured valence offsets at insulators, HSE06 was 0.73 eV off on average (36% of their size), mostly too low. That missed our marks, but beat predicting no change between like cases. HSE06's isotropic hyperfine couplings were a median of 22% from 9 measured ones. That missed our marks, but beat predicting no change between like cases. This stack's HSE06 barrier for holes from Ge into amorphous Al₂O₃, as a mean over its interfaces, is 0.90 eV (28%) under one laboratory's measurement. A 4×4 k-mesh moved r²SCAN's formation energies of seven defects by up to 0.03 eV (about 1%) in a stack on Si that is 12 Å wide, and a Si vacancy's by 0.18 eV (about 5%) in one of 11 Å. The search for forms had one round unless the method says two, and it can miss a lower one, above all in a glass. After one round, a harder search put some charge over 0.1 eV lower in r²SCAN in 18 of 70 random defects, by 0.55 eV on average (19% of those formation energies) and up to 1.3. After two, a third round did so in 8 of 50 others, by 0.47 eV on average (23% of those formation energies) and up to 1.0. A state with fewer than two unpaired electrons had our DFT code's light search for lower electronic states, and its standard one lowered none of 180 such states. In 139 defects, VASP's r²SCAN levels on the same structures differed by 0.02 eV on average (0.8% of the first layer's HSE06 gap).", "notes": ["In charge −1 the atoms ended in different forms in HSE06 and r²SCAN, so part of their difference is one of structure."], "conventions": "Edges, levels and orbitals count from each functional's own valence edge of Ge, where that layer comes nearest to the defect. A formation energy has the Fermi level there, and exchanges atoms with H₂ molecules. Atoms keep their numbers in the clean stack. The near atoms' places count from the defect's centre, with z across the layers. Each is at its periodic image nearest that, so a bond may cross the cell's edge. An IAO charge is an atom's charge in our DFT code's intrinsic atomic orbitals. A distortion includes any shift of whole layers against each other, which so small a cell can exaggerate.", "band_edges_eV": {"HSE06": {"Ge": {"valence": 0.0, "conduction": 0.67}, "amorphous Al₂O₃": {"valence": -2.28, "conduction": 3.16}}, "HISS": {"Ge": {"valence": 0.0, "conduction": 0.93}, "amorphous Al₂O₃": {"valence": -2.7, "conduction": 3.81}}, "TASK": {"Ge": {"valence": 0.0, "conduction": 0.73}, "amorphous Al₂O₃": {"valence": -1.81, "conduction": 4.3}}, "r²SCAN": {"Ge": {"valence": 0.0, "conduction": 0.26}, "amorphous Al₂O₃": {"valence": -1.65, "conduction": 2.72}}, "G₀W₀ from HSE06, in the bulk crystal, on HSE06's scale, with no like correction to the defect's levels": {"known_error": "G₀W₀'s edges aren't shown to be better than the hybrids'.", "Ge": {"valence": -0.51, "conduction": 0.27}}}, "lowest held charges as the Fermi level rises through the gap of Ge": {"HSE06": ["+1", "−1"], "HISS": ["+1", "−1"], "TASK": ["+1", "0", "−1"], "r²SCAN": ["+1", "−1"]}, "charge_transition_levels": [{"charges": "+1/0", "against Ge": {"in the gap": ["HSE06", "HISS", "TASK", "r²SCAN"]}, "in_HSE06": {"both_charges_can_be_the_lowest": false, "from the edges of Ge, eV": {"under_conduction": 0.26}, "from the edges of amorphous Al₂O₃, eV": {"over_valence": 2.69, "under_conduction": 2.75}, "at the fixed atoms of charge +1": {"vertical_level_eV": 0.48, "relaxation_energy_eV": 0.08}, "at the fixed atoms of charge 0": {"vertical_level_eV": 0.32, "relaxation_energy_eV": 0.08}, "eV in a cell of twice the area": 0.53}}, {"charges": "+1/−1", "eV": {"HSE06": 0.35, "HISS": 0.59, "TASK": 0.33, "r²SCAN": 0.14}, "against Ge": {"in the gap": ["HSE06", "HISS", "TASK", "r²SCAN"]}, "in_HSE06": {"both_charges_can_be_the_lowest": true, "mass_weighted_distortion_angstrom_root_u": 8.8, "note": "The two charges differ in their bonds, so the distortion and any relaxation energy include that rebonding, which may have a barrier.", "from the edges of Ge, eV": {"over_valence": 0.35, "under_conduction": 0.32}, "from the edges of amorphous Al₂O₃, eV": {"over_valence": 2.63, "under_conduction": 2.81}, "eV in a cell of twice the area": 0.38}}, {"charges": "0/−1", "eV": {"HSE06": 0.29, "HISS": 0.59, "TASK": 0.35}, "against Ge": {"in the gap": ["HSE06", "HISS", "TASK", "r²SCAN"]}, "in_HSE06": {"both_charges_can_be_the_lowest": false, "mass_weighted_distortion_angstrom_root_u": 9.1, "note": "The two charges differ in their bonds, so the distortion and any relaxation energy include that rebonding, which may have a barrier.", "from the edges of Ge, eV": {"over_valence": 0.29, "under_conduction": 0.38}, "from the edges of amorphous Al₂O₃, eV": {"over_valence": 2.57, "under_conduction": 2.87}, "eV in a cell of twice the area": 0.24}}], "U = E(q+1) + E(q−1) − 2E(q), in eV, by q": {"0": {"HISS": -0.01, "TASK": 0.03, "r²SCAN": -0.04}}, "charge_states": [{"charge": "+1", "formation_energy_eV": {"HSE06": 1.19, "HISS": 1.04, "r²SCAN": 1.3}, "in_HSE06": {"net_spin_moment_mu_B": 0, "atoms": [{"atom": "H243", "bonds_angstrom": {"Ge74": 1.661, "Ge65": 1.68}, "bond_angles_degrees": [171.6], "iao_charge": -0.1}, {"atom": "Ge65", "bonds_angstrom": {"H243": 1.68, "Ge57": 2.435, "Ge73": 2.46, "Ge58": 2.468}, "bond_angles_degrees": [96.3, 103.8, 103.9, 112.8, 116.2, 119.9], "iao_charge": 0.18, "iao_charge_in_the_clean_stack": 0.01}, {"atom": "Ge74", "bonds_angstrom": {"H243": 1.661, "Ge82": 2.442, "Ge68": 2.443, "Ge83": 2.48}, "bond_angles_degrees": [96.0, 98.7, 101.5, 114.7, 116.1, 122.4], "iao_charge": 0.17, "iao_charge_in_the_clean_stack": 0.0}], "new_bonds_angstrom": {"Ge65–H243": 1.68, "Ge74–H243": 1.66}, "broken_bonds_angstrom": {"Ge65–Ge74": 3.33}, "largest_move_of_a_host_atom_angstrom": {"within 5 Å": 0.44, "beyond": 0.08}, "localised_orbitals": [{"eV": 0.46, "spin": "both", "filling": 0.0, "share_on_the_near_atoms": 0.53, "largest_shares": {"Ge74": 0.14, "Ge65": 0.14, "H243": 0.09, "Ge71": 0.03}}], "included_correction_for_periodic_images_eV": 0.05, "near_atoms_angstrom": {"H243": [-0.03, 0.02, 0.04], "Ge74": [0.98, -0.99, 0.89], "Ge65": [-0.96, 0.94, -1.02], "Ge83": [-0.8, -2.08, 2.23], "Ge82": [2.3, 0.71, 2.04], "Ge68": [2.15, -2.14, -0.93], "Ge73": [-2.27, 2.1, 0.71], "Ge57": [-2.16, -0.72, -2.34], "Ge58": [0.71, 2.19, -2.33], "Ge90": [0.68, 1.97, 3.36], "Ge81": [-0.6, 3.49, 1.87], "Ge75": [-2.13, -3.41, 0.58], "Ge72": [-3.55, -2.06, -0.87], "Ge77": [3.53, 2.22, 0.54], "Ge60": [0.67, -3.53, -2.27], "Ge89": [-1.84, -0.37, 3.82], "Ge61": [3.6, -0.64, -2.23]}}, "change of HSE06's formation energy in a cell of twice the area, eV": 0.02, "higher_forms_without_the_electronic_search": {"r²SCAN": [{"eV_higher": 0.1, "net_spin_moment_mu_B": 0, "new_bonds_angstrom": {"Ge74–H243": 1.67, "Ge82–H243": 1.68}, "broken_bonds_angstrom": {"Ge74–Ge82": 3.34}}]}}, {"charge": "0", "formation_energy_eV": {"HSE06": 1.59, "HISS": 1.63, "r²SCAN": 1.46}, "in_HSE06": {"net_spin_moment_mu_B": 1, "atoms": [{"atom": "H243", "bonds_angstrom": {"Ge65": 1.669, "Ge74": 1.713}, "bond_angles_degrees": [175.7], "iao_charge": -0.07}, {"atom": "Ge65", "bonds_angstrom": {"H243": 1.669, "Ge57": 2.427, "Ge73": 2.436, "Ge58": 2.451}, "bond_angles_degrees": [99.0, 103.8, 104.8, 112.0, 114.9, 119.5], "iao_charge": 0.05, "iao_charge_in_the_clean_stack": 0.01}, {"atom": "Ge74", "bonds_angstrom": {"H243": 1.713, "Ge68": 2.418, "Ge82": 2.424, "Ge83": 2.44}, "bond_angles_degrees": [97.7, 98.2, 98.3, 114.4, 116.6, 123.2], "iao_charge": 0.03, "iao_charge_in_the_clean_stack": 0.0}], "new_bonds_angstrom": {"Ge65–H243": 1.67, "Ge74–H243": 1.71}, "broken_bonds_angstrom": {"Ge65–Ge74": 3.38}, "largest_move_of_a_host_atom_angstrom": {"within 5 Å": 0.5, "beyond": 0.14}, "hirshfeld_spins": {"Ge74": 0.23, "Ge65": 0.19}, "hyperfine_couplings_MHz": [{"atom": "Ge65", "isotope": "Ge-73", "isotropic": -111.8, "principal_values": [-134.8, -100.7, -100.0]}, {"atom": "Ge74", "isotope": "Ge-73", "isotropic": -76.4, "principal_values": [-104.9, -62.3, -61.9]}, {"atom": "H243", "isotope": "H-1", "isotropic": -60.7, "principal_values": [-77.4, -77.2, -27.7]}, {"atom": "Ge71", "isotope": "Ge-73", "isotropic": -54.9, "principal_values": [-57.0, -54.0, -53.6]}], "localised_orbitals": [{"eV": 0.36, "spin": "up", "filling": 1.0, "share_on_the_near_atoms": 0.57, "largest_shares": {"Ge74": 0.18, "Ge65": 0.14, "H243": 0.1, "Ge71": 0.03}}], "included_correction_for_periodic_images_eV": 0.0, "near_atoms_angstrom": {"H243": [0.0, 0.0, 0.0], "Ge65": [-0.94, 0.94, -1.01], "Ge74": [1.0, -1.04, 0.93], "Ge68": [2.14, -2.14, -0.89], "Ge73": [-2.27, 2.1, 0.67], "Ge83": [-0.77, -2.1, 2.24], "Ge82": [2.31, 0.66, 2.06], "Ge57": [-2.16, -0.67, -2.34], "Ge58": [0.68, 2.21, -2.35], "Ge90": [0.69, 1.95, 3.35], "Ge81": [-0.61, 3.47, 1.86], "Ge75": [-2.13, -3.41, 0.59], "Ge72": [-3.53, -2.05, -0.88], "Ge77": [3.51, 2.2, 0.55], "Ge60": [0.67, -3.52, -2.26], "Ge89": [-1.83, -0.39, 3.81], "Ge61": [3.58, -0.63, -2.22]}}, "change of HSE06's formation energy in a cell of twice the area, eV": 0.14, "higher_forms_without_the_electronic_search": {"HSE06": [{"eV_higher": 0.09, "net_spin_moment_mu_B": 1, "new_bonds_angstrom": {"Ge77–H243": 1.57}, "broken_bonds_angstrom": {"Ge77–Ge82": 3.69}}], "r²SCAN": [{"eV_higher": 0.09, "net_spin_moment_mu_B": 1, "new_bonds_angstrom": {"Ge77–H243": 1.58}, "broken_bonds_angstrom": {"Ge77–Ge82": 3.67}}, {"eV_higher": 0.17, "net_spin_moment_mu_B": 1, "new_bonds_angstrom": {"Ge68–H243": 1.67, "Ge74–H243": 1.68}, "broken_bonds_angstrom": {"Ge68–Ge74": 3.35}}]}}, {"charge": "−1", "formation_energy_eV": {"HSE06": 1.88, "HISS": 2.22, "r²SCAN": 1.58}, "in_HSE06": {"net_spin_moment_mu_B": 0, "atoms": [{"atom": "H243", "bonds_angstrom": {"Ge69": 1.664}, "iao_charge": -0.17}], "new_bonds_angstrom": {"Ge69–H243": 1.66}, "largest_move_of_a_host_atom_angstrom": {"within 5 Å": 0.48, "beyond": 0.09}, "included_correction_for_periodic_images_eV": 0.04, "near_atoms_angstrom": {"Ge74": [0.74, -0.73, 0.61], "Ge65": [-0.74, 0.71, -0.76], "Ge83": [-0.76, -2.01, 2.14], "Ge82": [2.24, 0.68, 1.95], "Ge68": [2.09, -2.1, -0.92], "Ge73": [-2.22, 2.07, 0.69], "Ge57": [-2.09, -0.66, -2.28], "Ge58": [0.68, 2.12, -2.26], "H243": [3.76, -0.49], "Ge90": [0.69, 1.96, 3.35], "Ge81": [-0.61, 3.49, 1.88], "Ge75": [-2.14, -3.4, 0.58], "Ge72": [-3.52, -2.05, -0.89], "Ge77": [3.47, 2.31, 0.58], "Ge89": [-1.83, -0.38, 3.81], "Ge60": [0.67, -3.54, -2.26], "Ge61": [3.55, -0.67, -2.3], "Ge69": [4.74, 0.48]}}, "change of HSE06's formation energy in a cell of twice the area, eV": 0.09, "higher_forms_without_the_electronic_search": {"HSE06": [{"eV_higher": 0.05, "net_spin_moment_mu_B": 0, "new_bonds_angstrom": {"Ge77–H243": 1.54}, "broken_bonds_angstrom": {"Ge77–Ge82": 4.22}}], "r²SCAN": [{"eV_higher": 0.07, "net_spin_moment_mu_B": 0, "new_bonds_angstrom": {"Ge69–H243": 1.65}}, {"net_spin_moment_mu_B": 0, "new_bonds_angstrom": {"Ge74–H243": 1.62}, "broken_bonds_angstrom": {"Ge74–Ge83": 2.93}}, {"eV_higher": 0.21, "net_spin_moment_mu_B": 0, "new_bonds_angstrom": {"Ge61–H243": 1.65}}, {"eV_higher": 0.67, "net_spin_moment_mu_B": 0, "new_bonds_angstrom": {"Ge82–H243": 1.54}, "broken_bonds_angstrom": {"Ge77–Ge82": 3.74}}]}}], "agreement_of_the_functionals": {"formation_energies_of_one_sign": "3 of 3"}, "run_times": ["r²SCAN relaxation in our DFT code, 23 runs (242 to 243 atoms): 102 to 1,557 s each on 16 vCPUs (AMD EPYC, AMD EPYC 9755, Intel Xeon, Intel Xeon 6975P-C).", "search of the defect's forms with the learned potential PET-MAD, 2 runs (243 atoms): 361 to 363 s each on 16 vCPUs (AMD EPYC, Intel Xeon).", "r²SCAN single point with a search for lower states in our DFT code, 4 runs (242 to 243 atoms): 150 to 437 s each on 16 vCPUs (AMD EPYC, Intel Xeon).", "r²SCAN rough single points on the proposed forms in our DFT code, 6 runs (243 atoms): 145 to 647 s each on 16 vCPUs (Intel Xeon).", "relaxations with a learned potential, and not DFT, 6 runs (243 atoms): 6 to 14 s each on one shared H100.", "HSE06 relaxation in our DFT code, 6 runs (242 to 243 atoms): 212 to 1,118 s each on 32 vCPUs (AMD EPYC, Intel Xeon).", "HSE06 single point with a search for lower states in our DFT code (242 atoms): 51 s on one H100.", "HSE06 single point with a search for lower states in our DFT code, 5 runs (243 atoms): 1,007 to 2,255 s each on 32 vCPUs (AMD EPYC, AMD EPYC 9755, Intel Xeon).", "HISS single point with a search for lower states in our DFT code, 3 runs (243 atoms): 809 to 6,458 s each on 32 vCPUs (AMD EPYC, Intel Xeon).", "HISS single point with a search for lower states in our DFT code (242 atoms): 83 s on one H200.", "TASK single point with a search for lower states in our DFT code, 4 runs (242 to 243 atoms): 160 to 716 s each on 16 vCPUs (AMD EPYC, AMD EPYC 9755, Intel Xeon, Intel Xeon 6975P-C).", "HSE06 relaxation in our DFT code, 4 runs (484 to 485 atoms): 52 to 128 s each on one H100."]}